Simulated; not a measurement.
{"formula": "MnZrF6", "space_group": "C2/m", "property": "band gap", "method": {"name": "HSE06, without phonons or spin–orbit coupling", "program": "our DFT code"}, "notes": ["The least direct gap is taken within one spin.", "Excitations within a partly filled d shell can absorb light far below this gap.", "Coordinates of k are in the reciprocal axes of the conventional cell.", "The remaining notes are on the crystal's structure and ground state.", "r²SCAN+U+rVV10 can choose the wrong magnetic order, or give one to a crystal that really has none."], "caution": "The crystal's structure or ground state is in some doubt; see the notes after the results.", "structure": {"cell": {"a": 5.243, "b": 8.189, "c": 5.242, "beta": 101.89}, "sites": [["Mn", "2a", 0, 0, 0], ["Zr", "2d", 0, 0.5, 0.5], ["F", "4i", 0.2511, 0, 0.7445], ["F", "8j", 0.2351, 0.3425, 0.7378]], "relaxed_in": "r²SCAN+U+rVV10 (U = 1.7 eV on Mn)", "starting_structure": "a calculated one from the Alexandria database"}, "values": {"band_gap_eV": 5.48, "gap_type": "between opposite spins", "valence_top_at": "zone-boundary point k = (0, 0, 0.5)", "conduction_bottom_at": "zone-boundary point k = (0, 1, 0)", "least_direct_gap_eV": 5.69, "least_direct_gap_at": "zone-boundary point k = (0, 1, 0.5)", "sizes_of_the_largest_moments_within_atomic_spheres_μB": {"Mn": 4.24}}, "ground_state": {"method": "r²SCAN+U+rVV10", "program": "our DFT code", "energy_above_hull_meV_per_atom": 98, "band_gap_eV": 4.25, "magnetic_order": "ferromagnetic", "kind_of_order_is_decided_in_this_method": false}, "repeats": [{"of": "a hybrid functional", "report": ["VASP repeated HSE06 on the ground state's structure, at the same band edges, and found a gap of 5.46 eV. It ran on a coarse k-mesh. Its gap is corrected by the change in our DFT code's from that mesh to a finer one, which is under 0.01 eV and is included in that figure.", "Moments in HSE06: Mn 4.24 (4.22 before) μB, with a net moment of 5.00 μB per formula unit."], "run_times": {"this_calculation": ["Our DFT code, HSE06 single point with band energies (8 atoms, 3×3×3 k-mesh, bands at 3 k-points, spin-polarised): 12 s on 16 vCPUs (Intel Xeon)."]}}], "notes_on_the_results": {"notes": ["The valence top is in the majority spin, and the conduction bottom in the other.", "The remaining notes are on the crystal's structure and ground state.", "Another structure of this formula, one from our own calculations in space group C2/m too but with its atoms arranged differently, lies 97 meV per atom below the crystal.", "The magnetic order is undecided, since the lowest states are too close to rank with confidence.", "The gap depends on the order: in r²SCAN+U+rVV10 and on the same k-points, another state, with opposed spins and no net moment, has a gap that is 0.24 eV wider."], "on_the_method": {"known_error": "We have no test on such salts of divalent manganese, and in our tests on ten ionic halides without moments, to which it gave 4 to 6 eV, HSE06 was 1.1 to 2.6 eV narrower than the measured band gap."}}, "run_times": {"this_property": ["Our DFT code, HSE06 single point with band energies (8 atoms, 63 k-points, bands at 7 k-points, spin-polarised): 18 s on 16 vCPUs (Intel Xeon)."]}}